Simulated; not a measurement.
{"formula": "MgAu10", "space_group": "C2/m", "property": "relaxed structure and formation energy", "method": {"name": "r²SCAN", "program": "dft", "known_error": "On alloys and other crystals with few anions or none in our tests, it missed measured formation enthalpies by 0.05 eV per atom and volumes by 1.5% on average. Its competing phases and elements may have used any of our builds. Put on one zero, their energies agreed within 0.13 meV per atom in nine of ten, but about one magnetic run in fifty ended in another state."}, "notes": ["A learned potential took the relaxation's first steps, and DFT finished it. No distortion of lower symmetry was looked for, except any that an order of spins or orbitals brings, so the crystal may be unstable against one.", "The values with spin–orbit coupling rest on a further run, with no atom moved. All the others leave it out.", "The hull is built from a list of measured and predicted phases of these elements, in the same method. Most of those were relaxed by a learned potential and then loosely by DFT, which in a few left the potential's cell as it was.", "In our tests the cohesive energies of 22 transition metals missed by 0.4 eV per atom on average, and a compound carries its elements' errors in proportion.", "The states at the Fermi level are averaged over about 0.1 eV.", "A label such as Au1 counts that element's sites, in the structure's order.", "The formation energy is relative to hcp Mg and fcc Au.", "Our list of phases has no other structure of this formula, so none was compared."], "structure": {"cell": {"a": 14.884, "b": 4.087, "c": 6.533, "beta": 105.04}, "sites": [["Mg", "2a", 0, 0, 0], ["Au", "4i", 0.0891, 0, 0.4439], ["Au", "4i", 0.1812, 0, 0.9116], ["Au", "4i", 0.2752, 0, 0.3683], ["Au", "4i", 0.3664, 0, 0.8239], ["Au", "4i", 0.454, 0, 0.2699]], "relaxed_in": "r²SCAN", "before_relaxation": {"source": "a guess, made by putting other elements into another crystal's structure, and relaxing or resizing it with learned potentials", "space_group": "C2/m", "cell": {"a": 14.913, "b": 4.113, "c": 6.573, "beta": 105.58}, "sites": [["Mg", "2a", 0, 0, 0], ["Au", "4i", 0.0901, 0, 0.4468], ["Au", "4i", 0.1815, 0, 0.9118], ["Au", "4i", 0.275, 0, 0.3665], ["Au", "4i", 0.3663, 0, 0.8222], ["Au", "4i", 0.4544, 0, 0.2711]]}}, "values": {"formation_energy_eV_per_atom": -0.155, "energy_above_hull_meV_per_atom": 0, "cohesive_energy_eV_per_atom": 3.42, "band_gap_eV": 0.0, "states_at_fermi_level_per_eV_per_atom": 0.26, "unenhanced_sommerfeld_coefficient_mJ_per_K2_per_mol_of_atoms": 0.62, "density_g_per_cm3": 17.25, "volume_Å3_per_atom": 17.45, "magnetic_order": "none", "formation_energy_with_spin_orbit_eV_per_atom": -0.156, "band_gap_with_spin_orbit_eV": 0.0, "states_at_fermi_level_with_spin_orbit_per_eV_per_atom": 0.27, "dimensions_of_bonding": 3, "is_polar": false, "nearest_neighbours_Å": {"Mg–Au": 2.86, "Au–Au": 2.87}, "neighbours": {"Mg": "12 Au at 2.86 to 2.90 Å [cuboctahedron]", "Au1": "1 Mg at 2.86 Å and 11 Au at 2.88 to 3.01 Å [cuboctahedron]", "Au2": "11 Au at 2.88 to 3.01 Å and 1 Mg at 2.90 Å [cuboctahedron]", "Au3": "12 Au at 2.89 to 2.97 Å [cuboctahedron]", "Au4": "10 Au at 2.87 to 2.97 Å and 2 Mg at 2.88 Å [cuboctahedron]", "Au5": "10 Au at 2.87 to 2.96 Å and 2 Mg at 2.89 Å [cuboctahedron]"}, "lowest_mixture_of_other_formulas": [{"formula": "MgAu6", "space_group": "C2/m", "share_of_atoms": 0.636, "formation_energy_eV_per_atom": -0.239, "structure_is_from": "our own calculations"}, {"formula": "Au", "share_of_atoms": 0.364}], "energy_above_that_mixture_meV_per_atom": -3}, "notes_on_the_results": {"notes": ["The relaxed crystal is itself among the listed phases, one built by analogy with a form of MgAg₂Au₈.", "No lower state came from starting with parallel spins."]}, "run_times": {"relaxation_and_ground_state": ["The learned potential PET-MAD, first guess at the structure, which DFT may not use (11 atoms): 11 s on 4 vCPUs (AMD EPYC).", "r²SCAN single point, 2 runs (11 atoms): 15 s (200 k-points, light settings) and 21 s (64 k-points, spin-polarised) on 4 vCPUs (AMD EPYC).", "r²SCAN single point, 3 runs (11 atoms): from 11 s (200 k-points, spin-polarised, light settings) to 14 s (450 k-points) on 16 vCPUs (AMD EPYC), summing to 38 s.", "r²SCAN relaxation, 2 runs (11 atoms, 5 steps): 9 s (200 k-points) and 21 s (450 k-points) on 16 vCPUs (AMD EPYC).", "r²SCAN single point with band energies (11 atoms, 240 k-points, bands at 333 k-points): 18 s on 16 vCPUs (AMD EPYC).", "r²SCAN single point with density of states (11 atoms, 135 k-points, 1,080-point k-mesh for the density of states): 12 s on 16 vCPUs (AMD EPYC).", "r²SCAN+SOC single point with density of states (11 atoms, 135 k-points, 1,080-point k-mesh for the density of states): 45 s on 16 vCPUs (AMD EPYC).", "Together these used 41 vCPU-minutes."]}}